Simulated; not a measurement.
{"formula": "NaLa2IrO6", "space_group": "P2_1/c", "property": "a calculation that gave no result", "of": {"calculation": "a slab", "settings": {"faces": 3, "most_electrons": 3000, "hybrid_electrons": 1200, "states": true, "thickness": 12, "hybrid": true}, "face": "(0 0 1)", "cut": "1 of 2"}, "method": {"name": "a slab, for the crystal as relaxed in r²SCAN", "program": "dft"}, "notes": ["The remaining notes are on the crystal's structure and ground state.", "The magnetic orders were compared without spin–orbit coupling, which is strong on Ir, and can change which is lowest.", "r²SCAN can choose the wrong magnetic order, or give one to a crystal that really has none."], "caution": "Some of these results are doubtful; see the notes after them.", "structure": {"cell": {"a": 5.586, "b": 5.924, "c": 9.691, "beta": 123.44}, "sites": [["Na", "2a", 0, 0, 0], ["La", "4e", 0.2293, 0.0663, 0.744], ["Ir", "2d", 0.5, 0, 0.5], ["O", "4e", 0.1552, 0.1763, 0.449], ["O", "4e", 0.2806, 0.7247, 0.4441], ["O", "4e", 0.3666, 0.0398, 0.2635]], "relaxed_in": "r²SCAN", "starting_structure": "a measured one from the Crystallography Open Database"}, "ground_state": {"method": "r²SCAN", "program": "dft", "energy_above_hull_meV_per_atom": 0, "magnetic_order": "antiferromagnetic"}, "notes_on_the_results": {"notes": ["Those differ slightly, which adds to the error of any difference between the runs, and can by itself fail a check.", "The slab of (0 0 1) gave no values. A run needed more time or memory than it was given.", "The remaining notes are on the crystal's structure and ground state.", "Without a U, the gap in r²SCAN of a compound with moments on an open d shell can be several times too narrow.", "By the formula's charges, its Ir has four 5d electrons, and in an octahedron spin–orbit coupling usually leaves such an ion with no moment (J = 0). So the real crystal may well have no moments on Ir, and no order of them. In our tests K₂OsBr₆ and Ba₂YIrO₆ kept their moments even with the coupling, though both are really non-magnetic (Warzanowski et al., doi:10.1103/PhysRevB.108.125120, 2023; and Hammerath et al., arXiv:1707.06027, 2017)."]}, "run_times": {"this_calculation": ["The learned potential PET-OMat, first guess at the structure, which DFT may not use (40 atoms): 8 s on 4 vCPUs (AMD EPYC).", "The learned potential PET-OMat, screening and relaxations of candidate slabs, 6 runs: from 14 s (at most 96 atoms) to 18 min (at most 200 atoms, 10 faces) on 16 vCPUs, summing to 32 min.", "r²SCAN relaxation in a fixed cell, 7 runs (spin-polarised, cell with vacuum): from 77 s (40 atoms, 12 k-points, 9 steps) to 11 min (160 atoms, 4 k-points, 8 steps) on 16 vCPUs (AMD EPYC), summing to 32 min.", "r²SCAN relaxation in a fixed cell (240 atoms, 4 k-points, spin-polarised, cell with vacuum, 7 steps): 24 min on 32 vCPUs (Intel Xeon).", "r²SCAN single point, 16 runs (spin-polarised): from 16 s (40 atoms, 6 k-points, cell with vacuum) to 14 min (240 atoms, 6 k-points, cell with vacuum) on 16 vCPUs, summing to 52 min.", "r²SCAN single point (120 atoms, 50 k-points, spin-polarised, cell with vacuum): 25 min on 32 vCPUs (Intel Xeon).", "r²SCAN single point with band energies, 6 runs (spin-polarised): from 12 s (40 atoms, 16 k-points, bands at 1 k-point) to 47 min (240 atoms, 6 k-points, bands at 14 k-points, cell with vacuum) on 16 vCPUs, summing to 81 min.", "r²SCAN single point (120 atoms, 18 k-points, spin-polarised, cell with vacuum): 1.7 h on 16 vCPUs (AMD EPYC).", "r²SCAN single point, with its SCF unconverged (120 atoms, 50 k-points, spin-polarised, cell with vacuum): 4.5 h on 32 vCPUs (Intel Xeon).", "r²SCAN single point, out of memory, 2 runs (120 atoms, 50 k-points, spin-polarised, cell with vacuum): 2 to 17 s each on 32 vCPUs (Intel Xeon).", "HSE06 single point with band energies (40 atoms, 16 k-points, bands at 2 k-points, spin-polarised): 2.0 min on 32 vCPUs (Intel Xeon).", "HSE06 single point, 3 runs (6 k-points, spin-polarised, cell with vacuum): from 2.7 min (40 atoms) to 15 min (80 atoms) on 16 vCPUs, summing to 23 min.", "Together these used 258 vCPU-hours."]}}